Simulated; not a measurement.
{"formula": "Nb2AuZn", "space_group": "P2_1/m", "property": "plasma frequency and Fermi velocity", "method": {"name": "r²SCAN", "program": "The DFT code and BoltzTraP2 26.3.1", "known_error": "In our tests on 28 metals, its plasma frequencies missed the measured ones by 13% in the median and were mostly too high, most of all in the magnets Fe and FeSn, at 1.7 and 2.6 times the measured."}, "notes": ["BoltzTraP2 interpolated the bands from 12298 irreducible k-points. The sums over the Fermi surface are at 300 K, without spin–orbit coupling. The plasma frequency is Drude's, unscreened. All electrons are taken to have one mean free path λ, which isn't calculated. Correlations that make electrons heavier are left out.", "These are the figures of the magnetic order that is given, and can change much with that order."], "caution": "The crystal's structure or ground state is in some doubt; see the notes after the results.", "structure": {"cell": {"a": 5.469, "b": 4.424, "c": 5.707, "beta": 104.5}, "sites": [["Nb", "2e", 0.1341, 0.25, 0.2228], ["Nb", "2e", 0.6286, 0.25, 0.9218], ["Au", "2e", 0.6714, 0.25, 0.4295], ["Zn", "2e", 0.1276, 0.25, 0.7455]], "relaxed_in": "r²SCAN", "starting_structure": "a calculated one from the Alexandria database"}, "values": {"plasma_frequency_eV": 3.24, "rms_fermi_velocity_1e5_m_per_s": 2.8, "resistivity_times_mean_free_path_1e-16_ohm_m2": 15.0, "lowest_plasma_frequency_eV": 3.1, "highest_plasma_frequency_eV": 3.34, "resistivity_times_mean_free_path_along_best_axis_1e-16_ohm_m2": 13.8, "resistivity_times_mean_free_path_along_worst_axis_1e-16_ohm_m2": 17.2}, "ground_state": {"method": "r²SCAN", "program": "dft", "energy_above_hull_meV_per_atom": 108, "magnetic_order": "antiferromagnetic", "kind_of_order_is_decided_in_this_method": false}, "notes_on_the_results": {"notes": ["The plasma frequency is 3.34 eV at 10° from [10−1], 3.27 along b and 3.10 at 8° from [101], with a root mean square of 3.24. On their own k-mesh, these sums have 0.86 states per eV and atom at the Fermi level.", "The resistivity times λ is 13.8 × 10⁻¹⁶ Ω m² along b, 14.4 at 10° from [10−1] and 17.2 at 7° from [101], with a harmonic mean of 15.0.", "The remaining notes are on the crystal's structure and ground state.", "The magnetic order is undecided, since the lowest states are too close to rank with confidence. DFT often gives a metal weak moments that the real one lacks, so this one's may not be real."]}, "run_times": {"this_property": ["r²SCAN single point with band energies, 42 runs (16 atoms, 336 k-points, spin-polarised): from 31 s (bands at 84 k-points) to 4.3 min (bands at 559 k-points) on 16 vCPUs, summing to 73 min.", "BoltzTraP2, band interpolation and Boltzmann transport, 4 runs (16 atoms, 24 bands): from 3 s (84 irreducible k-points) to 13 s (1,552 irreducible k-points) on 4 vCPUs (Intel Xeon), summing to 25 s.", "BoltzTraP2, band interpolation and Boltzmann transport, 2 runs (16 atoms, 24 bands): 5.4 min (4,290 irreducible k-points) and 8.6 min (12,298 irreducible k-points) on 32 vCPUs.", "Together these used 27 vCPU-hours."]}}